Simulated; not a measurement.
{"formula": "K5Ti3F14", "space_group": "P4/mnc", "property": "lattice thermal conductivity", "of": {"temperature_K": 600}, "method": {"name": "the phonons' Boltzmann equation by relaxation times, with three-phonon and isotope scattering but none by spins, and wave-like tunnelling between branches, on forces from r²SCAN+U", "program": "The DFT code and phono3py 4.13, with our own scripts for the force constants", "known_error": "In our tests near 300 K, some in PBEsol, crystals that were too anharmonic for this method or had imaginary modes came out at 0.3 to 4 times the measured value."}, "notes": ["The crystal is taken as perfectly ordered, and any mixing of its elements on one kind of site, as in a solid solution, would usually lower the conductivity, and greatly if their masses differ widely.", "The forces are those of the ferromagnetic state that was calculated, at 0 K. Heat that the spins carry is left out, and so is their scattering of phonons. That scattering would lower the lattice's part, above all where the spins are disordered. In our test at 300 K, MnF₂, MnO and MnTe, and NiO and Fe₂O₃ with a U, came out at 0.7 to 1.4 times their measured conductivities, but Cr₂O₃ at 3.4 times.", "An element's sites are numbered in the order in which the structure lists them.", "The remaining notes are on the crystal's structure and ground state.", "In our tests on five chlorides and bromides, the gap in r²SCAN with a U was up to 1.5 eV too narrow. We have tested no fluoride, whose gap may be several eV too narrow.", "r²SCAN+U can choose the wrong magnetic order, or give one to a crystal that really has none.", "A U can give moments to a compound with one d electron that really has none, as it does the metal SrVO₃, and VO₂, whose ions really pair."], "caution": "Some of these results are doubtful; see the notes after them.", "structure": {"cell": {"a": 7.744, "c": 11.601}, "sites": [["K", "2a", 0, 0, 0], ["K", "8g", 0.2143, 0.7143, 0.25], ["Ti", "2b", 0, 0, 0.5], ["Ti", "4c", 0, 0.5, 0], ["F", "4e", 0, 0, 0.3336], ["F", "8h", 0.2514, 0.576, 0], ["F", "16i", 0.0458, 0.3206, 0.1147]], "relaxed_in": "r²SCAN+U (U = 1.4 eV on Ti)", "starting_structure": "a calculated one from the Materials Project"}, "values": {"conductivity_W_per_m_K": null}, "ground_state": {"method": "r²SCAN+U", "program": "dft", "energy_above_hull_meV_per_atom": 0, "magnetic_order": "ferromagnetic", "kind_of_order_is_decided_in_this_method": false}, "notes_on_the_results": {"notes": ["The conductivity isn't settled, since the fitted force constants give imaginary phonons, among them one of 5i cm⁻¹ at M (in the Brillouin zone of P4/mnc), with 75% of its kinetic energy on F (50% on F3 and 20% on F2) and 19% on K (12% on K2), which may be the fit's error or a real instability.", "With the imaginary modes simply left out, phono3py gives 0.77 W/(m K) at 600 K, as a mean over directions, with principal values from 0.69 to 0.82. That is by relaxation times and tunnelling, and without four-phonon scattering. It may be far off, and counts as no value. In our test in DFT, five real crystals with modes of up to 110i cm⁻¹ came out at 0.3 to 1.9 times their measured conductivities.", "Its harmonic spectrum, by frozen waves, leaves it unsettled whether any mode is imaginary. The lowest came out at 15i cm⁻¹ at M.", "The remaining notes are on the crystal's structure and ground state.", "The magnetic order is undecided, since the lowest states are too close to rank with confidence."]}, "run_times": {"this_property": ["Drawing of randomly displaced supercells: 3 s on 4 vCPUs (Intel Xeon).", "r²SCAN+U single point, 34 runs (spin-polarised): from 62 s (132 atoms, 4 k-points) to 18 min (220 atoms, 2 k-points) on 16 vCPUs, summing to 2.6 h.", "r²SCAN+U single point, 2 runs (220 atoms, 2×2×2 k-mesh, spin-polarised): 28 to 63 min each on 32 vCPUs.", "PBEsol+U single point, 2 runs (44 atoms, 18 k-points, spin-polarised): 23 to 38 s each on 4 vCPUs (Intel Xeon).", "PBEsol+U single point (44 atoms, 64 k-points, spin-polarised): 27 s on 16 vCPUs (AMD EPYC).", "PBEsol+U search for the lowest filling of the orbitals (44 atoms, 4 k-points, spin-polarised, light settings): 4.8 min on 4 vCPUs (Intel Xeon).", "PBEsol+U relaxation (44 atoms, 18 k-points, spin-polarised, 5 steps): 12 s on 16 vCPUs (AMD EPYC).", "PBEsol+U single point with band energies, 2 runs (44 atoms, 64 k-points, spin-polarised): 23 s (bands at 26 k-points) and 57 s (bands at 25 k-points) on 16 vCPUs.", "PBEsol+U DFPT permittivity and Born charges with their ground state (44 atoms, 18 k-points, further k-points of its own for the field's response, spin-polarised): 1.9 min on 16 vCPUs (AMD EPYC).", "phono3py, harmonic phonons, after a fit of force constants to given forces (44 atoms, 75 q-points): 1.7 min on 16 vCPUs (Intel Xeon).", "phono3py, phonon Boltzmann transport by relaxation times with three-phonon scattering, after a fit of force constants to given forces (44 atoms, 75 q-points): 2.8 min on 16 vCPUs (Intel Xeon).", "Together these used 92 vCPU-hours."]}}